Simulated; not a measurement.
{"material": "amorphous Al₀.₆La₀.₄O₁.₅ on 4H-SiC", "family": "amorphous insulators on GaN and silicon carbide", "design": {"channel": "4H-SiC", "host": "Al", "guest": "La", "share": 0.4, "nitrogen": 0}, "what": "one periodic stack of amorphous Al₀.₆La₀.₄O₁.₅ and 4H-SiC(0001), with two interfaces", "formula": "Al24La16C120H24O72Si120", "method": "Quenched from the melt with the learned potential PET-MAD, and partly relaxed in r²SCAN with the channel's inner planes held. The barriers use this stack's line-up, HSE06 edges for the channel, and dielectric-dependent PBE0 edges for the vibrating glass. The channel is two mirrored halves, whose backs are capped with hydrogen and face each other across a gap.", "check_against_measurements": {"summary": "Barriers for holes were compared with 18 photoemission values from three groups, mostly of simple oxides on GaN. A change of insulator within one group's values was 0.63 eV off, against 1.03 eV for predicting no change, but among the metal oxides alone it was hardly better than predicting no change. Barriers for electrons failed the same check (1.6 eV off, no better than no change), and oxynitrides, the interface's own dipole and the other properties are unchecked.", "properties": {"barrier for holes": {"bar": "missed, with an error in a change of 0.63 eV, where 0.5 was allowed and predicting no change gives 1.03", "least_change_taken_as_resolved": "0.65 eV"}}, "failed": {"barrier for electrons": "an error in a change of 1.63 eV, against a bar of 0.50 and 1.60 for predicting no change"}}, "known_limit": "Against 12 measured cases on GaN and SiC, ten of this method's conduction edges were within about 0.8 eV, as often high as low. MgO's was about 3 eV too low, and that of an oxide of Al and Ti 1.5 eV too high. So a change in the barrier for electrons between insulators was no better than predicting none.", "caveats": ["By our own rule, a cell is partly crystallised if its cations' strongest Bragg peak is over half a perfect crystal's. Glassy ones have 0.15 to 0.4 of it, and some lie between.", "The hybrid's gaps of these glasses can miss those of real films by about 2 eV either way. Silica's is 9.9 eV against a measured 8.9 (Afanas'ev and Stesmans, 2000), and MgO's barriers on GaN are 2.3 eV for holes and 0.1 for electrons, against a measured 1.2 and 2.8 (Supardan and colleagues, 2019)."], "against_photoemission": "This very pair wasn't compared. In the check's Al₂O₃ on 4H-SiC, the insulator's conduction edge over the channel's valence edge is 0.82 eV below one group's measured value, and the barrier for holes is 0.71 eV above one group's measured value. This design may miss by another amount.", "quench_ps": 13.8, "partly_crystallised": false, "strongest_bragg_peak_of_the_cations": 0.187, "barriers_ev": {"electrons": 1.666, "holes": 1.52}, "r2scan_gap_at_one_k_point_ev": 2.997, "largest_force_left_ev_angstrom": 0.271, "structure_from_learned_potential": {"lattice_angstrom": [[9.228, 5.328, 0.0], [-9.228, 5.328, 0.0], [0.0, 0.0, 45.427]], "sites_fractional": [["Si", 0.997, 0.4888, 0.6048], ["Si", 0.1666, 0.8323, 0.6041], ["Si", 0.0026, 0.9998, 0.6022], ["Si", 0.1731, 0.334, 0.6017], ["Si", 0.3403, 0.6695, 0.6035], ["Si", 0.3308, 0.1645, 0.6025], ["Si", 0.5048, 0.5026, 0.6021], ["Si", 0.6694, 0.8349, 0.6014], ["Si", 0.4972, 0.0049, 0.6054], ["Si", 0.6647, 0.3357, 0.6027], ["Si", 0.8385, 0.665, 0.6029], ["Si", 0.8333, 0.1638, 0.603], ["C", 0.1664, 0.6624, 0.592], ["C", 0.3322, 0.9988, 0.5894], ["C", 0.1677, 0.1663, 0.5886], ["C", 0.3382, 0.5032, 0.5892], ["C", 0.5025, 0.8387, 0.5902], ["C", 0.4976, 0.3328, 0.5892], ["C", 0.671, 0.6682, 0.5889], ["C", 0.8349, 0.9998, 0.5888], ["C", 0.6668, 0.1676, 0.5908], ["C", 0.8358, 0.4972, 0.5893], ["C", 0.0022, 0.8328, 0.5896], ["C", 0.0018, 0.3289, 0.5895], ["Si", 0.1663, 0.6657, 0.5487], ["Si", 0.3331, 0.9996, 0.5479], ["Si", 0.1668, 0.1664, 0.5473], ["Si", 0.3343, 0.5008, 0.5475], ["Si", 0.5001, 0.8347, 0.548], ["Si", 0.4994, 0.3332, 0.5476], ["Si", 0.6676, 0.667, 0.5474], ["Si", 0.8336, 0.0001, 0.5473], ["Si", 0.6664, 0.1666, 0.5483], ["Si", 0.8341, 0.4994, 0.5478], ["Si", 0.0005, 0.8332, 0.5478], ["Si", 0.9999, 0.3326, 0.5477], ["C", 0.1667, 0.5, 0.5341], ["C", 0.3333, 0.8333, 0.5341], ["C", 0.1667, 1.0, 0.5341], ["C", 0.3333, 0.3333, 0.5341], ["C", 0.5, 0.6667, 0.5341], ["C", 0.5, 0.1667, 0.5341], ["C", 0.6667, 0.5, 0.5341], ["C", 0.8333, 0.8333, 0.5341], ["C", 0.6667, 1.0, 0.5341], ["C", 0.8333, 0.3333, 0.5341], ["C", 0.0, 0.6667, 0.5341], ["C", 0.0, 0.1667, 0.5341], ["Si", 0.1667, 0.5, 0.4924], ["Si", 0.3333, 0.8333, 0.4924], ["Si", 0.1667, 1.0, 0.4924], ["Si", 0.3333, 0.3333, 0.4924], ["Si", 0.5, 0.6667, 0.4924], ["Si", 0.5, 0.1667, 0.4924], ["Si", 0.6667, 0.5, 0.4924], ["Si", 0.8333, 0.8333, 0.4924], ["Si", 0.6667, 1.0, 0.4924], ["Si", 0.8333, 0.3333, 0.4924], ["Si", 0.0, 0.6667, 0.4924], ["Si", 0.0, 0.1667, 0.4924], ["C", 0.1667, 0.6667, 0.4785], ["C", 0.3333, 0.0, 0.4785], ["C", 0.1667, 0.1667, 0.4785], ["C", 0.3333, 0.5, 0.4785], ["C", 0.5, 0.8333, 0.4785], ["C", 0.5, 0.3333, 0.4785], ["C", 0.6667, 0.6667, 0.4785], ["C", 0.8333, 0.0, 0.4785], ["C", 0.6667, 0.1667, 0.4785], ["C", 0.8333, 0.5, 0.4785], ["C", 0.0, 0.8333, 0.4785], ["C", 0.0, 0.3333, 0.4785], ["Si", 0.1667, 0.6667, 0.437], ["Si", 0.3333, 0.0, 0.437], ["Si", 0.1667, 0.1667, 0.437], ["Si", 0.3333, 0.5, 0.437], ["Si", 0.5, 0.8333, 0.437], ["Si", 0.5, 0.3333, 0.437], ["Si", 0.6667, 0.6667, 0.437], ["Si", 0.8333, 0.0, 0.437], ["Si", 0.6667, 0.1667, 0.437], ["Si", 0.8333, 0.5, 0.437], ["Si", 0.0, 0.8333, 0.437], ["Si", 0.0, 0.3333, 0.437], ["C", 1.0, 0.5, 0.4232], ["C", 0.1667, 0.8333, 0.4232], ["C", 0.0, 0.0, 0.4232], ["C", 0.1667, 0.3333, 0.4232], ["C", 0.3333, 0.6667, 0.4232], ["C", 0.3333, 0.1667, 0.4232], ["C", 0.5, 0.5, 0.4232], ["C", 0.6667, 0.8333, 0.4232], ["C", 0.5, 1.0, 0.4232], ["C", 0.6667, 0.3333, 0.4232], ["C", 0.8333, 0.6667, 0.4232], ["C", 0.8333, 0.1667, 0.4232], ["Si", 1.0, 0.5, 0.3816], ["Si", 0.1667, 0.8333, 0.3816], ["Si", 0.0, 0.0, 0.3816], ["Si", 0.1667, 0.3333, 0.3816], ["Si", 0.3333, 0.6667, 0.3816], ["Si", 0.3333, 0.1667, 0.3816], ["Si", 0.5, 0.5, 0.3816], ["Si", 0.6667, 0.8333, 0.3816], ["Si", 0.5, 1.0, 0.3816], ["Si", 0.6667, 0.3333, 0.3816], ["Si", 0.8333, 0.6667, 0.3816], ["Si", 0.8333, 0.1667, 0.3816], ["C", 0.1667, 0.6667, 0.3677], ["C", 0.3333, 0.0, 0.3677], ["C", 0.1667, 0.1667, 0.3677], ["C", 0.3333, 0.5, 0.3677], ["C", 0.5, 0.8333, 0.3677], ["C", 0.5, 0.3333, 0.3677], ["C", 0.6667, 0.6667, 0.3677], ["C", 0.8333, 0.0, 0.3677], ["C", 0.6667, 0.1667, 0.3677], ["C", 0.8333, 0.5, 0.3677], ["C", 0.0, 0.8333, 0.3677], ["C", 0.0, 0.3333, 0.3677], ["H", 0.1667, 0.6667, 0.3441], ["H", 0.3333, 0.0, 0.3441], ["H", 0.1667, 0.1667, 0.3441], ["H", 0.3333, 0.5, 0.3441], ["H", 0.5, 0.8333, 0.3441], ["H", 0.5, 0.3333, 0.3441], ["H", 0.6667, 0.6667, 0.3441], ["H", 0.8333, 0.0, 0.3441], ["H", 0.6667, 0.1667, 0.3441], ["H", 0.8333, 0.5, 0.3441], ["H", 0.0, 0.8333, 0.3441], ["H", 0.0, 0.3333, 0.3441], ["Si", 0.9968, 0.5016, 0.0016], ["Si", 0.1688, 0.8341, 0.0018], ["Si", 0.0022, 0.0018, 0.9983], ["Si", 0.1676, 0.3396, 0.9975], ["Si", 0.3331, 0.6715, 0.0004], ["Si", 0.3357, 0.1733, 0.997], ["Si", 0.4993, 0.5044, 0.9969], ["Si", 0.6675, 0.8371, 0.0004], ["Si", 0.4983, 0.001, 0.0014], ["Si", 0.6616, 0.3334, 0.002], ["Si", 0.8331, 0.6683, 0.0019], ["Si", 0.834, 0.1707, 0.0004], ["C", 0.1651, 0.667, 0.0147], ["C", 0.3335, 0.004, 0.0132], ["C", 0.167, 0.1701, 0.0116], ["C", 0.3339, 0.5038, 0.0126], ["C", 0.501, 0.8362, 0.0144], ["C", 0.4974, 0.3373, 0.0133], ["C", 0.6666, 0.6695, 0.0128], ["C", 0.8362, 0.003, 0.0132], ["C", 0.665, 0.1674, 0.0142], ["C", 0.8303, 0.5009, 0.0149], ["C", 0.0011, 0.8354, 0.0137], ["C", 0.0004, 0.3361, 0.0134], ["Si", 0.1665, 0.6664, 0.056], ["Si", 0.3336, 0.0014, 0.0554], ["Si", 0.167, 0.1677, 0.0543], ["Si", 0.3335, 0.5002, 0.0547], ["Si", 0.5003, 0.8337, 0.0559], ["Si", 0.4987, 0.3341, 0.055], ["Si", 0.666, 0.6667, 0.0552], ["Si", 0.8343, 0.0006, 0.0552], ["Si", 0.6662, 0.1664, 0.0559], ["Si", 0.8327, 0.5002, 0.0562], ["Si", 0.0002, 0.834, 0.0557], ["Si", 0.0006, 0.3336, 0.0553], ["C", 0.1667, 0.5, 0.0692], ["C", 0.3333, 0.8333, 0.0692], ["C", 0.1667, 1.0, 0.0692], ["C", 0.3333, 0.3333, 0.0692], ["C", 0.5, 0.6667, 0.0692], ["C", 0.5, 0.1667, 0.0692], ["C", 0.6667, 0.5, 0.0692], ["C", 0.8333, 0.8333, 0.0692], ["C", 0.6667, 1.0, 0.0692], ["C", 0.8333, 0.3333, 0.0692], ["C", 0.0, 0.6667, 0.0692], ["C", 0.0, 0.1667, 0.0692], ["Si", 0.1667, 0.5, 0.1109], ["Si", 0.3333, 0.8333, 0.1109], ["Si", 0.1667, 1.0, 0.1109], ["Si", 0.3333, 0.3333, 0.1109], ["Si", 0.5, 0.6667, 0.1109], ["Si", 0.5, 0.1667, 0.1109], ["Si", 0.6667, 0.5, 0.1109], ["Si", 0.8333, 0.8333, 0.1109], ["Si", 0.6667, 1.0, 0.1109], ["Si", 0.8333, 0.3333, 0.1109], ["Si", 0.0, 0.6667, 0.1109], ["Si", 0.0, 0.1667, 0.1109], ["C", 0.1667, 0.6667, 0.1247], ["C", 0.3333, 0.0, 0.1247], ["C", 0.1667, 0.1667, 0.1247], ["C", 0.3333, 0.5, 0.1247], ["C", 0.5, 0.8333, 0.1247], ["C", 0.5, 0.3333, 0.1247], ["C", 0.6667, 0.6667, 0.1247], ["C", 0.8333, 0.0, 0.1247], ["C", 0.6667, 0.1667, 0.1247], ["C", 0.8333, 0.5, 0.1247], ["C", 0.0, 0.8333, 0.1247], ["C", 0.0, 0.3333, 0.1247], ["Si", 0.1667, 0.6667, 0.1663], ["Si", 0.3333, 0.0, 0.1663], ["Si", 0.1667, 0.1667, 0.1663], ["Si", 0.3333, 0.5, 0.1663], ["Si", 0.5, 0.8333, 0.1663], ["Si", 0.5, 0.3333, 0.1663], ["Si", 0.6667, 0.6667, 0.1663], ["Si", 0.8333, 0.0, 0.1663], ["Si", 0.6667, 0.1667, 0.1663], ["Si", 0.8333, 0.5, 0.1663], ["Si", 0.0, 0.8333, 0.1663], ["Si", 0.0, 0.3333, 0.1663], ["C", 1.0, 0.5, 0.18], ["C", 0.1667, 0.8333, 0.18], ["C", 0.0, 0.0, 0.18], ["C", 0.1667, 0.3333, 0.18], ["C", 0.3333, 0.6667, 0.18], ["C", 0.3333, 0.1667, 0.18], ["C", 0.5, 0.5, 0.18], ["C", 0.6667, 0.8333, 0.18], ["C", 0.5, 1.0, 0.18], ["C", 0.6667, 0.3333, 0.18], ["C", 0.8333, 0.6667, 0.18], ["C", 0.8333, 0.1667, 0.18], ["Si", 1.0, 0.5, 0.2217], ["Si", 0.1667, 0.8333, 0.2217], ["Si", 0.0, 0.0, 0.2217], ["Si", 0.1667, 0.3333, 0.2217], ["Si", 0.3333, 0.6667, 0.2217], ["Si", 0.3333, 0.1667, 0.2217], ["Si", 0.5, 0.5, 0.2217], ["Si", 0.6667, 0.8333, 0.2217], ["Si", 0.5, 1.0, 0.2217], ["Si", 0.6667, 0.3333, 0.2217], ["Si", 0.8333, 0.6667, 0.2217], ["Si", 0.8333, 0.1667, 0.2217], ["C", 0.1667, 0.6667, 0.2356], ["C", 0.3333, 0.0, 0.2356], ["C", 0.1667, 0.1667, 0.2356], ["C", 0.3333, 0.5, 0.2356], ["C", 0.5, 0.8333, 0.2356], ["C", 0.5, 0.3333, 0.2356], ["C", 0.6667, 0.6667, 0.2356], ["C", 0.8333, 0.0, 0.2356], ["C", 0.6667, 0.1667, 0.2356], ["C", 0.8333, 0.5, 0.2356], ["C", 0.0, 0.8333, 0.2356], ["C", 0.0, 0.3333, 0.2356], ["H", 0.1667, 0.6667, 0.2591], ["H", 0.3333, 0.0, 0.2591], ["H", 0.1667, 0.1667, 0.2591], ["H", 0.3333, 0.5, 0.2591], ["H", 0.5, 0.8333, 0.2591], ["H", 0.5, 0.3333, 0.2591], ["H", 0.6667, 0.6667, 0.2591], ["H", 0.8333, 0.0, 0.2591], ["H", 0.6667, 0.1667, 0.2591], ["H", 0.8333, 0.5, 0.2591], ["H", 0.0, 0.8333, 0.2591], ["H", 0.0, 0.3333, 0.2591], ["O", 0.1669, 0.3517, 0.9618], ["O", 0.8422, 0.2173, 0.8551], ["La", 0.1346, 0.5172, 0.9262], ["Al", 0.3213, 0.6994, 0.6758], ["O", 0.6844, 0.5435, 0.7847], ["O", 0.3406, 0.6869, 0.8472], ["La", 0.413, 0.5216, 0.7339], ["La", 0.5256, 0.2908, 0.7925], ["Al", 0.6603, 0.8973, 0.7526], ["Al", 0.7826, 0.7928, 0.7075], ["Al", 0.3243, 0.5256, 0.8618], ["O", 0.3201, 0.9887, 0.9168], ["La", 0.6995, 0.2277, 0.6781], ["O", 0.0449, 0.1703, 0.797], ["O", 0.3213, 0.7403, 0.9134], ["O", 0.6649, 0.8521, 0.964], ["O", 0.3492, 0.2151, 0.8293], ["O", 0.1034, 0.0396, 0.8849], ["O", 0.1686, 0.8308, 0.9647], ["O", 0.1583, 0.3851, 0.8474], ["O", 0.9545, 0.8114, 0.7128], ["Al", 0.6724, 0.0102, 0.9501], ["O", 0.7576, 0.4572, 0.6871], ["O", 0.0413, 0.5376, 0.8706], ["Al", 0.0984, 0.9414, 0.7346], ["Al", 0.1689, 0.9168, 0.893], ["Al", 0.0057, 0.3534, 0.8682], ["O", 0.65, 0.0128, 0.9131], ["O", 0.9953, 0.5733, 0.7335], ["O", 0.7174, 0.7485, 0.8907], ["O", 0.8215, 0.9701, 0.6923], ["O", 0.2551, 0.9344, 0.7429], ["O", 0.6687, 0.3419, 0.9658], ["Al", 0.3764, 0.2114, 0.713], ["La", 0.8327, 0.6036, 0.8741], ["Al", 0.3976, 0.9527, 0.7213], ["O", 0.528, 0.5224, 0.6386], ["O", 0.4803, 0.0207, 0.6414], ["O", 0.1617, 0.5422, 0.6837], ["Al", 0.8448, 0.997, 0.6542], ["La", 0.9963, 0.6435, 0.6861], ["Al", 0.1738, 0.6859, 0.8482], ["O", 0.8389, 0.0529, 0.7494], ["O", 0.679, 0.8409, 0.6388], ["O", 0.4376, 0.2923, 0.8926], ["O", 0.0259, 0.2826, 0.9021], ["O", 0.8948, 0.2748, 0.7118], ["O", 0.8397, 0.6483, 0.6384], ["La", 0.1716, 0.4401, 0.7964], ["La", 0.5261, 0.6798, 0.9227], ["O", 0.6516, 0.3489, 0.6382], ["O", 0.1421, 0.6633, 0.8089], ["Al", 0.99, 0.4089, 0.7405], ["O", 0.3745, 0.6785, 0.6394], ["O", 0.1728, 0.8449, 0.8585], ["O", 0.6433, 0.8856, 0.7912], ["O", 0.1912, 0.3408, 0.6379], ["La", 0.2279, 0.2408, 0.9214], ["La", 0.6634, 0.7, 0.8179], ["O", 0.6698, 0.7534, 0.7375], ["Al", 0.0842, 0.3823, 0.6631], ["O", 0.9774, 0.5038, 0.9654], ["O", 0.0161, 0.9101, 0.7719], ["O", 0.5073, 0.9058, 0.7409], ["La", 0.9288, 0.6306, 0.782], ["La", 0.0852, 0.0018, 0.8302], ["Al", 0.9953, 0.0635, 0.7665], ["O", 0.8497, 0.6664, 0.9641], ["O", 0.9862, 0.4503, 0.6406], ["O", 0.1587, 0.4155, 0.7442], ["La", 0.8462, 0.0174, 0.8854], ["La", 0.399, 0.8413, 0.7928], ["O", 0.6503, 0.4116, 0.845], ["O", 0.4995, 0.9941, 0.9634], ["O", 0.4123, 0.2972, 0.7471], ["O", 0.7853, 0.4432, 0.914], ["Al", 0.0088, 0.825, 0.949], ["O", 0.316, 0.8546, 0.6876], ["O", 0.5056, 0.5196, 0.9614], ["O", 0.1716, 0.8391, 0.6403], ["O", 0.8469, 0.9639, 0.8376], ["O", 0.0197, 0.7794, 0.9132], ["O", 0.3295, 0.6955, 0.9651], ["O", 0.8966, 0.7321, 0.8273], ["O", 0.3699, 0.3403, 0.6893], ["Al", 0.2228, 0.2123, 0.6668], ["O", 0.9231, 0.3746, 0.778], ["O", 0.2327, 0.0625, 0.6889], ["O", 0.3475, 0.1824, 0.9614], ["O", 0.4918, 0.1336, 0.7071], ["Al", 0.8184, 0.4917, 0.9501], ["O", 0.8276, 0.1441, 0.6398], ["La", 0.7915, 0.1385, 0.8083], ["Al", 0.6834, 0.5151, 0.6587], ["Al", 0.4682, 0.347, 0.8552], ["O", 0.3211, 0.4888, 0.9001], ["O", 0.6844, 0.6604, 0.6808], ["Al", 0.3292, 0.856, 0.9414], ["O", 0.0629, 0.2205, 0.6808], ["O", 0.8174, 0.1627, 0.9646], ["O", 0.0842, 0.1041, 0.7319], ["O", 0.9968, 0.0054, 0.6382], ["O", 0.3116, 0.1508, 0.6388], ["O", 0.0046, 0.9786, 0.9619], ["O", 0.4617, 0.6883, 0.6913], ["Al", 0.9507, 0.1381, 0.7133], ["Al", 0.5498, 0.6775, 0.66], ["O", 0.5535, 0.091, 0.798], ["La", 0.5544, 0.2044, 0.9194], ["Al", 0.3091, 0.9901, 0.6607], ["O", 0.465, 0.5097, 0.8467], ["O", 0.3961, 0.6186, 0.7799]]}, "structure_after_r2scan": {"lattice_angstrom": [[9.228, 5.328, 0.0], [-9.228, 5.328, 0.0], [0.0, 0.0, 45.427]], "sites_fractional": [["Si", 0.9982, 0.4899, 0.6046], ["Si", 0.166, 0.8308, 0.604], ["Si", 0.0037, 0.0011, 0.6027], ["Si", 0.1719, 0.3323, 0.6018], ["Si", 0.3396, 0.6684, 0.6037], ["Si", 0.331, 0.1632, 0.6026], ["Si", 0.5043, 0.5019, 0.6024], ["Si", 0.6715, 0.8357, 0.6028], ["Si", 0.4956, 0.0024, 0.6054], ["Si", 0.6648, 0.3354, 0.6024], ["Si", 0.8384, 0.6643, 0.6034], ["Si", 0.8323, 0.163, 0.6034], ["C", 0.1669, 0.6623, 0.5914], ["C", 0.3318, 0.9976, 0.5892], ["C", 0.1682, 0.1659, 0.5885], ["C", 0.3371, 0.5017, 0.5894], ["C", 0.5033, 0.8375, 0.5906], ["C", 0.4974, 0.3323, 0.5891], ["C", 0.671, 0.6682, 0.5893], ["C", 0.8356, 0.9998, 0.5891], ["C", 0.6661, 0.1665, 0.5909], ["C", 0.8363, 0.4975, 0.5892], ["C", 0.0015, 0.833, 0.5898], ["C", 0.0011, 0.3283, 0.5895], ["Si", 0.1665, 0.6656, 0.5487], ["Si", 0.3331, 0.9994, 0.548], ["Si", 0.1668, 0.1663, 0.5474], ["Si", 0.3342, 0.5005, 0.5477], ["Si", 0.5005, 0.8346, 0.5484], ["Si", 0.499, 0.333, 0.5477], ["Si", 0.6677, 0.6672, 0.5478], ["Si", 0.8337, 0.9998, 0.5477], ["Si", 0.6662, 0.1663, 0.5484], ["Si", 0.8343, 0.4995, 0.5479], ["Si", 0.0002, 0.8332, 0.5481], ["Si", 0.9997, 0.3322, 0.5479], ["C", 0.1667, 0.5, 0.5341], ["C", 0.3333, 0.8333, 0.5341], ["C", 0.1667, 1.0, 0.5341], ["C", 0.3333, 0.3333, 0.5341], ["C", 0.5, 0.6667, 0.5341], ["C", 0.5, 0.1667, 0.5341], ["C", 0.6667, 0.5, 0.5341], ["C", 0.8333, 0.8333, 0.5341], ["C", 0.6667, 1.0, 0.5341], ["C", 0.8333, 0.3333, 0.5341], ["C", 0.0, 0.6667, 0.5341], ["C", 0.0, 0.1667, 0.5341], ["Si", 0.1667, 0.5, 0.4924], ["Si", 0.3333, 0.8333, 0.4924], ["Si", 0.1667, 1.0, 0.4924], ["Si", 0.3333, 0.3333, 0.4924], ["Si", 0.5, 0.6667, 0.4924], ["Si", 0.5, 0.1667, 0.4924], ["Si", 0.6667, 0.5, 0.4924], ["Si", 0.8333, 0.8333, 0.4924], ["Si", 0.6667, 1.0, 0.4924], ["Si", 0.8333, 0.3333, 0.4924], ["Si", 0.0, 0.6667, 0.4924], ["Si", 0.0, 0.1667, 0.4924], ["C", 0.1667, 0.6667, 0.4785], ["C", 0.3333, 0.0, 0.4785], ["C", 0.1667, 0.1667, 0.4785], ["C", 0.3333, 0.5, 0.4785], ["C", 0.5, 0.8333, 0.4785], ["C", 0.5, 0.3333, 0.4785], ["C", 0.6667, 0.6667, 0.4785], ["C", 0.8333, 0.0, 0.4785], ["C", 0.6667, 0.1667, 0.4785], ["C", 0.8333, 0.5, 0.4785], ["C", 0.0, 0.8333, 0.4785], ["C", 0.0, 0.3333, 0.4785], ["Si", 0.1667, 0.6667, 0.437], ["Si", 0.3333, 0.0, 0.437], ["Si", 0.1667, 0.1667, 0.437], ["Si", 0.3333, 0.5, 0.437], ["Si", 0.5, 0.8333, 0.437], ["Si", 0.5, 0.3333, 0.437], ["Si", 0.6667, 0.6667, 0.437], ["Si", 0.8333, 0.0, 0.437], ["Si", 0.6667, 0.1667, 0.437], ["Si", 0.8333, 0.5, 0.437], ["Si", 0.0, 0.8333, 0.437], ["Si", 0.0, 0.3333, 0.437], ["C", 1.0, 0.5, 0.4232], ["C", 0.1667, 0.8333, 0.4232], ["C", 0.0, 0.0, 0.4232], ["C", 0.1667, 0.3333, 0.4232], ["C", 0.3333, 0.6667, 0.4232], ["C", 0.3333, 0.1667, 0.4232], ["C", 0.5, 0.5, 0.4232], ["C", 0.6667, 0.8333, 0.4232], ["C", 0.5, 1.0, 0.4232], ["C", 0.6667, 0.3333, 0.4232], ["C", 0.8333, 0.6667, 0.4232], ["C", 0.8333, 0.1667, 0.4232], ["Si", 1.0, 0.5, 0.3816], ["Si", 0.1667, 0.8333, 0.3816], ["Si", 0.0, 0.0, 0.3816], ["Si", 0.1667, 0.3333, 0.3816], ["Si", 0.3333, 0.6667, 0.3816], ["Si", 0.3333, 0.1667, 0.3816], ["Si", 0.5, 0.5, 0.3816], ["Si", 0.6667, 0.8333, 0.3816], ["Si", 0.5, 1.0, 0.3816], ["Si", 0.6667, 0.3333, 0.3816], ["Si", 0.8333, 0.6667, 0.3816], ["Si", 0.8333, 0.1667, 0.3816], ["C", 0.1667, 0.6667, 0.3677], ["C", 0.3333, 0.0, 0.3677], ["C", 0.1667, 0.1667, 0.3677], ["C", 0.3333, 0.5, 0.3677], ["C", 0.5, 0.8333, 0.3677], ["C", 0.5, 0.3333, 0.3677], ["C", 0.6667, 0.6667, 0.3677], ["C", 0.8333, 0.0, 0.3677], ["C", 0.6667, 0.1667, 0.3677], ["C", 0.8333, 0.5, 0.3677], ["C", 0.0, 0.8333, 0.3677], ["C", 0.0, 0.3333, 0.3677], ["H", 0.1667, 0.6667, 0.3441], ["H", 0.3333, 0.0, 0.3441], ["H", 0.1667, 0.1667, 0.3441], ["H", 0.3333, 0.5, 0.3441], ["H", 0.5, 0.8333, 0.3441], ["H", 0.5, 0.3333, 0.3441], ["H", 0.6667, 0.6667, 0.3441], ["H", 0.8333, 0.0, 0.3441], ["H", 0.6667, 0.1667, 0.3441], ["H", 0.8333, 0.5, 0.3441], ["H", 0.0, 0.8333, 0.3441], ["H", 0.0, 0.3333, 0.3441], ["Si", 0.9953, 0.4994, 0.0016], ["Si", 0.1671, 0.8318, 0.0019], ["Si", 0.0004, 0.9993, 0.9983], ["Si", 0.1654, 0.3369, 0.9973], ["Si", 0.3315, 0.6692, 0.0], ["Si", 0.3345, 0.1713, 0.9969], ["Si", 0.498, 0.5025, 0.9969], ["Si", 0.6657, 0.8335, 0.0007], ["Si", 0.4964, 0.9984, 0.0012], ["Si", 0.6601, 0.3316, 0.0024], ["Si", 0.831, 0.6657, 0.0021], ["Si", 0.831, 0.1672, 0.9999], ["C", 0.1638, 0.665, 0.0147], ["C", 0.3321, 0.002, 0.0132], ["C", 0.1656, 0.1681, 0.0115], ["C", 0.332, 0.5016, 0.0125], ["C", 0.4993, 0.834, 0.0145], ["C", 0.4959, 0.3354, 0.0135], ["C", 0.6653, 0.6671, 0.0133], ["C", 0.8348, 0.0008, 0.0132], ["C", 0.6632, 0.1652, 0.0143], ["C", 0.8294, 0.4992, 0.0152], ["C", 0.9996, 0.8333, 0.0139], ["C", 0.9981, 0.3334, 0.0132], ["Si", 0.1662, 0.6659, 0.0558], ["Si", 0.3335, 0.001, 0.0552], ["Si", 0.1667, 0.1673, 0.0541], ["Si", 0.3331, 0.4999, 0.0544], ["Si", 0.4999, 0.8332, 0.0556], ["Si", 0.4983, 0.3337, 0.0549], ["Si", 0.6658, 0.6663, 0.0552], ["Si", 0.8343, 0.0004, 0.055], ["Si", 0.6658, 0.1659, 0.0557], ["Si", 0.8325, 0.4998, 0.0562], ["Si", 0.9999, 0.8336, 0.0556], ["Si", 0.0001, 0.333, 0.055], ["C", 0.1667, 0.5, 0.0692], ["C", 0.3333, 0.8333, 0.0692], ["C", 0.1667, 1.0, 0.0692], ["C", 0.3333, 0.3333, 0.0692], ["C", 0.5, 0.6667, 0.0692], ["C", 0.5, 0.1667, 0.0692], ["C", 0.6667, 0.5, 0.0692], ["C", 0.8333, 0.8333, 0.0692], ["C", 0.6667, 1.0, 0.0692], ["C", 0.8333, 0.3333, 0.0692], ["C", 0.0, 0.6667, 0.0692], ["C", 0.0, 0.1667, 0.0692], ["Si", 0.1667, 0.5, 0.1109], ["Si", 0.3333, 0.8333, 0.1109], ["Si", 0.1667, 1.0, 0.1109], ["Si", 0.3333, 0.3333, 0.1109], ["Si", 0.5, 0.6667, 0.1109], ["Si", 0.5, 0.1667, 0.1109], ["Si", 0.6667, 0.5, 0.1109], ["Si", 0.8333, 0.8333, 0.1109], ["Si", 0.6667, 1.0, 0.1109], ["Si", 0.8333, 0.3333, 0.1109], ["Si", 0.0, 0.6667, 0.1109], ["Si", 0.0, 0.1667, 0.1109], ["C", 0.1667, 0.6667, 0.1247], ["C", 0.3333, 0.0, 0.1247], ["C", 0.1667, 0.1667, 0.1247], ["C", 0.3333, 0.5, 0.1247], ["C", 0.5, 0.8333, 0.1247], ["C", 0.5, 0.3333, 0.1247], ["C", 0.6667, 0.6667, 0.1247], ["C", 0.8333, 0.0, 0.1247], ["C", 0.6667, 0.1667, 0.1247], ["C", 0.8333, 0.5, 0.1247], ["C", 0.0, 0.8333, 0.1247], ["C", 0.0, 0.3333, 0.1247], ["Si", 0.1667, 0.6667, 0.1663], ["Si", 0.3333, 0.0, 0.1663], ["Si", 0.1667, 0.1667, 0.1663], ["Si", 0.3333, 0.5, 0.1663], ["Si", 0.5, 0.8333, 0.1663], ["Si", 0.5, 0.3333, 0.1663], ["Si", 0.6667, 0.6667, 0.1663], ["Si", 0.8333, 0.0, 0.1663], ["Si", 0.6667, 0.1667, 0.1663], ["Si", 0.8333, 0.5, 0.1663], ["Si", 0.0, 0.8333, 0.1663], ["Si", 0.0, 0.3333, 0.1663], ["C", 1.0, 0.5, 0.18], ["C", 0.1667, 0.8333, 0.18], ["C", 0.0, 0.0, 0.18], ["C", 0.1667, 0.3333, 0.18], ["C", 0.3333, 0.6667, 0.18], ["C", 0.3333, 0.1667, 0.18], ["C", 0.5, 0.5, 0.18], ["C", 0.6667, 0.8333, 0.18], ["C", 0.5, 1.0, 0.18], ["C", 0.6667, 0.3333, 0.18], ["C", 0.8333, 0.6667, 0.18], ["C", 0.8333, 0.1667, 0.18], ["Si", 1.0, 0.5, 0.2217], ["Si", 0.1667, 0.8333, 0.2217], ["Si", 0.0, 0.0, 0.2217], ["Si", 0.1667, 0.3333, 0.2217], ["Si", 0.3333, 0.6667, 0.2217], ["Si", 0.3333, 0.1667, 0.2217], ["Si", 0.5, 0.5, 0.2217], ["Si", 0.6667, 0.8333, 0.2217], ["Si", 0.5, 1.0, 0.2217], ["Si", 0.6667, 0.3333, 0.2217], ["Si", 0.8333, 0.6667, 0.2217], ["Si", 0.8333, 0.1667, 0.2217], ["C", 0.1667, 0.6667, 0.2356], ["C", 0.3333, 0.0, 0.2356], ["C", 0.1667, 0.1667, 0.2356], ["C", 0.3333, 0.5, 0.2356], ["C", 0.5, 0.8333, 0.2356], ["C", 0.5, 0.3333, 0.2356], ["C", 0.6667, 0.6667, 0.2356], ["C", 0.8333, 0.0, 0.2356], ["C", 0.6667, 0.1667, 0.2356], ["C", 0.8333, 0.5, 0.2356], ["C", 0.0, 0.8333, 0.2356], ["C", 0.0, 0.3333, 0.2356], ["H", 0.1667, 0.6667, 0.2591], ["H", 0.3333, 0.0, 0.2591], ["H", 0.1667, 0.1667, 0.2591], ["H", 0.3333, 0.5, 0.2591], ["H", 0.5, 0.8333, 0.2591], ["H", 0.5, 0.3333, 0.2591], ["H", 0.6667, 0.6667, 0.2591], ["H", 0.8333, 0.0, 0.2591], ["H", 0.6667, 0.1667, 0.2591], ["H", 0.8333, 0.5, 0.2591], ["H", 0.0, 0.8333, 0.2591], ["H", 0.0, 0.3333, 0.2591], ["O", 0.161, 0.3452, 0.9615], ["O", 0.8251, 0.1939, 0.8551], ["La", 0.1201, 0.5037, 0.9248], ["Al", 0.3158, 0.6848, 0.676], ["O", 0.6598, 0.5225, 0.7852], ["O", 0.3267, 0.6684, 0.845], ["La", 0.4288, 0.5095, 0.7323], ["La", 0.5138, 0.2688, 0.7928], ["Al", 0.6508, 0.8804, 0.7526], ["Al", 0.7825, 0.786, 0.708], ["Al", 0.3068, 0.5055, 0.8597], ["O", 0.3093, 0.9761, 0.9169], ["La", 0.6765, 0.2114, 0.677], ["O", 0.0364, 0.1518, 0.7991], ["O", 0.3037, 0.7263, 0.9128], ["O", 0.6618, 0.8436, 0.9645], ["O", 0.3373, 0.1876, 0.8299], ["O", 0.0882, 0.0182, 0.885], ["O", 0.1651, 0.8268, 0.965], ["O", 0.1392, 0.3695, 0.8451], ["O", 0.9437, 0.7853, 0.7161], ["Al", 0.6662, 0.9983, 0.95], ["O", 0.7497, 0.4481, 0.6874], ["O", 0.0273, 0.5181, 0.8703], ["Al", 0.0864, 0.9169, 0.7373], ["Al", 0.1584, 0.898, 0.8928], ["Al", 0.9892, 0.3325, 0.8672], ["O", 0.6357, 0.9763, 0.9133], ["O", 0.978, 0.5419, 0.7349], ["O", 0.6966, 0.7234, 0.8878], ["O", 0.8242, 0.9611, 0.6946], ["O", 0.2432, 0.907, 0.7435], ["O", 0.6665, 0.3401, 0.9665], ["Al", 0.3443, 0.1866, 0.7127], ["La", 0.8195, 0.5817, 0.874], ["Al", 0.3874, 0.9364, 0.7208], ["O", 0.5281, 0.5218, 0.6389], ["O", 0.4756, 0.0141, 0.6414], ["O", 0.158, 0.5264, 0.6851], ["Al", 0.8617, 0.0153, 0.6579], ["La", 0.9913, 0.6264, 0.6879], ["Al", 0.1586, 0.6652, 0.8472], ["O", 0.8301, 0.0342, 0.7524], ["O", 0.686, 0.8447, 0.64], ["O", 0.4232, 0.2783, 0.8931], ["O", 0.014, 0.2648, 0.9012], ["O", 0.8443, 0.2392, 0.7117], ["O", 0.8396, 0.6471, 0.6389], ["La", 0.136, 0.4108, 0.7936], ["La", 0.513, 0.6702, 0.9219], ["O", 0.6515, 0.3491, 0.6377], ["O", 0.1188, 0.6388, 0.8083], ["Al", 0.9295, 0.3621, 0.7417], ["O", 0.3707, 0.6738, 0.6395], ["O", 0.16, 0.8244, 0.8584], ["O", 0.6125, 0.8489, 0.7907], ["O", 0.184, 0.3312, 0.6381], ["La", 0.2101, 0.2248, 0.921], ["La", 0.6504, 0.6836, 0.8215], ["O", 0.6642, 0.7379, 0.7376], ["Al", 0.0779, 0.3744, 0.6624], ["O", 0.9749, 0.5009, 0.9655], ["O", 0.0118, 0.8974, 0.7744], ["O", 0.5038, 0.8969, 0.7397], ["La", 0.9036, 0.6101, 0.7818], ["La", 0.0741, 0.9808, 0.8301], ["Al", 0.9934, 0.0536, 0.7674], ["O", 0.8468, 0.6622, 0.9646], ["O", 0.9916, 0.4553, 0.6405], ["O", 0.0644, 0.3092, 0.743], ["La", 0.8311, 0.9968, 0.8846], ["La", 0.3732, 0.814, 0.7899], ["O", 0.6359, 0.394, 0.846], ["O", 0.4957, 0.9886, 0.9632], ["O", 0.3996, 0.2772, 0.7467], ["O", 0.779, 0.431, 0.9148], ["Al", 0.0054, 0.8189, 0.9491], ["O", 0.3067, 0.8386, 0.6872], ["O", 0.5052, 0.5179, 0.9616], ["O", 0.1684, 0.8333, 0.6398], ["O", 0.8262, 0.9394, 0.8369], ["O", 0.0111, 0.7624, 0.9139], ["O", 0.3271, 0.6923, 0.9647], ["O", 0.8816, 0.7103, 0.8275], ["O", 0.3388, 0.3188, 0.6901], ["Al", 0.2008, 0.1901, 0.6651], ["O", 0.8715, 0.3438, 0.7794], ["O", 0.2119, 0.0422, 0.6871], ["O", 0.3458, 0.1788, 0.9612], ["O", 0.465, 0.1141, 0.7056], ["Al", 0.8151, 0.488, 0.9504], ["O", 0.8258, 0.1454, 0.6401], ["La", 0.7652, 0.1038, 0.8086], ["Al", 0.6841, 0.5127, 0.6586], ["Al", 0.4525, 0.3257, 0.8552], ["O", 0.3076, 0.4761, 0.8985], ["O", 0.6817, 0.6526, 0.6816], ["Al", 0.3209, 0.8441, 0.9414], ["O", 0.0383, 0.2049, 0.6802], ["O", 0.8097, 0.1538, 0.9642], ["O", 0.0803, 0.0801, 0.7325], ["O", 0.0067, 0.0173, 0.6389], ["O", 0.3108, 0.1463, 0.6387], ["O", 0.0028, 0.9742, 0.9619], ["O", 0.4592, 0.6786, 0.6913], ["Al", 0.9568, 0.1491, 0.7175], ["Al", 0.5552, 0.6795, 0.6602], ["O", 0.5304, 0.0619, 0.7986], ["La", 0.5388, 0.198, 0.9217], ["Al", 0.3024, 0.9798, 0.6609], ["O", 0.4422, 0.4819, 0.8446], ["O", 0.3441, 0.5833, 0.7713]]}, "definitions": "The barrier for holes is the channel's valence edge less the insulator's, and that for electrons is the insulator's conduction edge less the channel's. By our own rule, the glass's valence edge passes over one filled level for every 20 anions, which in oxides usually puts it 0.2 to 0.7 eV under the highest, and with nitrogen can put it further. Its conduction edge passes over up to as many empty levels that are spread over fewer than ten atoms.", "run_times": ["r²SCAN and HSE06 on the channel's crystal (8 atoms): 8 s on 16 vCPUs (Intel Xeon).", "melt, quench and vibrations of the glass with PET-MAD, 6 runs (105 atoms): 1,071 to 1,302 s each on 4 vCPUs (Intel Xeon).", "r²SCAN relaxation of the glass in the DFT code, 6 runs (105 atoms): 210 to 512 s each on 16 vCPUs (AMD EPYC, Intel Xeon).", "levels of the glass in the DFT code, once with HSE06 and twice with dielectric-dependent PBE0, 6 runs (105 atoms): 208 to 375 s each on 16 vCPUs (AMD EPYC).", "melt and quench of the insulator on the channel with PET-MAD, 10 runs (280 atoms): 1,265 to 1,733 s each on 16 vCPUs (AMD EPYC).", "r²SCAN relaxation of the stack in the DFT code, 10 runs (376 atoms): 306 to 637 s each on 16 vCPUs (Intel Xeon)."]}